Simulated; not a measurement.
{"formula": "Ba8Mn8O23", "space_group": "Amm2", "property": "relaxed structure and formation energy", "method": {"name": "r²SCAN+U (U = 1.7 eV on Mn)", "program": "dft", "known_error": "On oxides and halides with a U in our tests, it missed measured formation enthalpies by 0.03 eV per atom and volumes by 1% on average. Its competing phases and elements may have used any of our builds. Put on one zero, their energies agreed within 0.13 meV per atom in nine of ten, but about one magnetic run in fifty ended in another state."}, "notes": ["A learned potential took the relaxation's first steps, and DFT finished it. No distortion of lower symmetry was looked for, except any that an order of spins or orbitals brings, so the crystal may be unstable against one.", "The hull is built from a list of measured and predicted phases of these elements, in the same method. Most of those were relaxed by a learned potential and then loosely by DFT, which in a few left the potential's cell as it was.", "The energies of the metals with a U, and of O₂, F₂ and Cl₂, each have a shift that is fitted to measured formation enthalpies.", "A label such as Ba1 counts that element's sites, in the structure's order.", "The formation energy is relative to bcc Ba, Mn's fitted energy and O₂'s fitted energy.", "Our list of phases has no other structure of this formula, so none was compared.", "The relaxed crystal is itself among the listed phases, one from the Materials Project.", "Its gap is called direct or indirect in the zone of the magnetic cell, which is twice as large as the crystal's primitive cell and folds its bands.", "In our tests on oxides, the gap in r²SCAN with a U missed measured ones by 0.5 eV on average, and was about as often too wide as too narrow.", "r²SCAN+U can choose the wrong magnetic order, or give one to a crystal that really has none."], "caution": "Some of these results are doubtful; see the notes after them.", "structure": {"cell": {"a": 18.991, "b": 5.679, "c": 9.926}, "sites": [["Ba", "2a", 0, 0, 0], ["Ba", "2b", 0.5, 0, 0.3266], ["Ba", "4c", 0.1242, 0, 0.6662], ["Ba", "4c", 0.246, 0, -0.0015], ["Ba", "4c", 0.3638, 0, 0.6576], ["Mn", "4c", 0.064, 0, 0.3332], ["Mn", "4c", 0.1925, 0, 0.3342], ["Mn", "4c", 0.3237, 0, 0.3291], ["Mn", "4c", 0.4289, 0, -0.0033], ["O", "2a", 0, 0, 0.4815], ["O", "4c", 0.1273, 0, 0.1858], ["O", "4c", 0.255, 0, 0.4811], ["O", "4c", 0.3739, 0, 0.1692], ["O", "4d", 0, 0.2239, 0.2591], ["O", "4e", 0.5, 0.2177, 0.0497], ["O", "8f", 0.1272, 0.2238, 0.4075], ["O", "8f", 0.255, 0.2211, 0.2598], ["O", "8f", 0.3782, 0.249, 0.905]], "relaxed_in": "r²SCAN+U (U = 1.7 eV on Mn)", "before_relaxation": {"source": "a calculated one from the Materials Project", "space_group": "Amm2", "cell": {"a": 19.076, "b": 5.701, "c": 9.952}, "sites": [["Ba", "2a", 0, 0, 0], ["Ba", "2b", 0.5, 0, 0.333], ["Ba", "4c", 0.1231, 0, 0.6671], ["Ba", "4c", 0.2445, 0, 0.0017], ["Ba", "4c", 0.3631, 0, 0.6633], ["Mn", "4c", 0.0643, 0, 0.3334], ["Mn", "4c", 0.1934, 0, 0.3367], ["Mn", "4c", 0.3245, 0, 0.3345], ["Mn", "4c", 0.4282, 0, 0.0047], ["O", "2a", 0, 0, 0.4807], ["O", "4c", 0.1281, 0, 0.1875], ["O", "4c", 0.2541, 0, 0.485], ["O", "4c", 0.3751, 0, 0.1756], ["O", "4d", 0, 0.2224, 0.2592], ["O", "4e", 0.5, 0.2167, 0.0536], ["O", "8f", 0.127, 0.2227, 0.408], ["O", "8f", 0.2556, 0.22, 0.2638], ["O", "8f", 0.3782, 0.2477, 0.9117]]}}, "values": {"formation_energy_eV_per_atom": -2.551, "energy_above_hull_meV_per_atom": 0, "band_gap_eV": 2.27, "gap_is_direct": false, "least_direct_gap_eV": 2.28, "density_g_per_cm3": 5.91, "volume_Å3_per_atom": 13.72, "magnetic_order": "antiferromagnetic", "kind_of_order_is_decided_in_this_method": true, "net_moment_μB_per_formula_unit": 0.0, "dimensions_of_bonding": 3, "is_polar": true, "nearest_neighbours_Å": {"Mn–O": 1.85, "Ba–O": 2.71}, "neighbours": {"Ba1 and Ba3": "12 O at 2.85 to 3.09 Å [BaO₁₂ anticuboctahedron]", "Ba2": "10 O at 2.73 to 3.01 Å", "Ba4": "12 O at 2.85 to 3.03 Å [BaO₁₂ anticuboctahedron]", "Ba5": "11 O at 2.71 to 3.23 Å", "Mn1 and Mn2": "6 O at 1.88 to 1.92 Å [MnO₆ octahedron, angles 83 to 97°]", "Mn3": "6 O at 1.85 to 1.99 Å [MnO₆ octahedron, angles 80 to 96°]", "Mn4": "5 O (2 at 1.90, 2 at 1.94 and 1 at 2.01 Å) and 1 Mn at 2.70 Å [MnO₅ square pyramid]", "O1, O2, O3, O5, O7 and O8": "2 Mn at 1.88 to 1.99 Å (79 to 82° apart) and 4 Ba at 2.71 to 3.09 Å", "O4 and O9": "2 Mn at 1.85 to 2.01 Å (175 to 180° apart) and 4 Ba at 2.83 to 3.03 Å", "O6": "2 Mn at 1.90 Å (90° apart) and 4 Ba (1 at 2.73, 1 at 3.01 and 2 at 3.23 Å)"}, "shortest_distances_of_other_pairs_Å": {"Mn–Mn": 2.43, "Ba–Mn": 3.35, "Ba–Ba": 3.94}, "lowest_mixture_of_other_formulas": [{"formula": "Ba5Mn5O14", "space_group": "Ama2", "share_of_atoms": 0.615, "formation_energy_eV_per_atom": -2.552, "structure_is_from": "the Materials Project"}, {"formula": "BaMnO3", "space_group": "P6_3mc", "share_of_atoms": 0.385, "formation_energy_eV_per_atom": -2.539, "structure_is_from": "the Materials Project"}], "energy_above_that_mixture_meV_per_atom": -4}, "notes_on_the_results": {"notes": ["Through its 10 to 12 O, each Ba shares faces with 6 to 8 Ba and 4 to 7 Mn, edges with 0 to 1 Ba and 0 to 4 Mn, and corners with 6 to 10 Ba and 0 to 6 Mn. Through their 6 O, Mn1 and Mn2 each share faces with 6 Ba and 2 Mn, and corners with 6 Ba. Through its 6 O, Mn3 shares faces with 7 Ba and 1 Mn, and corners with 3 Ba and 3 Mn (Mn–O–Mn 175 to 180°). Through its 5 O, Mn4 shares faces with 4 Ba, edges with 3 Ba and 1 Mn, and corners with 2 Ba and 3 Mn (Mn–O–Mn 175 to 180°).", "Occupations of the d shells' natural orbitals, out of 1 for each spin, with U = 1.7 eV on Mn: Mn1, majority 0.99 × 2, 0.98, 0.49 × 2 and minority 0.34 × 2, 0.16, 0.14 × 2; Mn2, majority 0.99 × 2, 0.98, 0.49 × 2 and minority 0.34 × 2, 0.15, 0.14 × 2; Mn3, majority 0.99 × 3, 0.54, 0.47 and minority 0.31, 0.30, 0.15, 0.14 × 2; Mn4, majority 0.99 × 3, 0.93, 0.46 and minority 0.26, 0.16, 0.12, 0.11 × 2.", "The electrons with a U may settle in several states, and this is the lowest that a search found in this cell."]}, "run_times": {"relaxation_and_ground_state": ["The learned potential PET-OMat, first guess at the structure, which DFT may not use (39 atoms): 15 s on 4 vCPUs (Intel Xeon).", "r²SCAN+U single point, 3 runs (39 atoms, spin-polarised): from 70 s (16 k-points) to 5.9 min (96 k-points) on 4 vCPUs (Intel Xeon), summing to 8.6 min.", "r²SCAN+U search for the lowest filling of the orbitals (39 atoms, 9 k-points, spin-polarised, light settings): 2.5 min on 4 vCPUs (AMD EPYC 9R45).", "r²SCAN+U search for the lowest filling of the orbitals (78 atoms, 4 k-points, spin-polarised, light settings): 57 s on 16 vCPUs (AMD EPYC).", "r²SCAN+U relaxation (39 atoms, 16 k-points, spin-polarised, 7 steps): 6 s on one H100 GPU.", "r²SCAN+U single point, 50 runs (spin-polarised): from 14 s (39 atoms, 16 k-points, light settings) to 2.5 min (78 atoms, 48 k-points) on 16 vCPUs (AMD EPYC), summing to 24 min.", "r²SCAN+U single point, 5 runs (39 atoms, 16 k-points, spin-polarised, light settings): 29 to 53 s each on 4 vCPUs (AMD EPYC), summing to 3.9 min.", "r²SCAN+U relaxation, 5 runs (spin-polarised): from 36 s (39 atoms, 16 k-points, 6 steps) to 1.7 min (78 atoms, 8 k-points, 7 steps) on 16 vCPUs (AMD EPYC), summing to 5.8 min.", "r²SCAN+U single point with band energies, 3 runs (78 atoms, 48 k-points, spin-polarised): from 2.7 min (bands at 7 k-points) to 4.0 min (bands at 40 k-points) on 16 vCPUs (AMD EPYC), summing to 9.7 min.", "Together these used 12 vCPU-hours and 6 s of an H100."]}}